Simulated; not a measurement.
{"formula": "Mg3ZrRh2", "space_group": "Amm2", "property": "plasma frequency and Fermi velocity", "method": {"name": "r²SCAN", "program": "The DFT code and BoltzTraP2 26.3.1", "known_error": "In our tests on 28 metals, its plasma frequencies missed the measured ones by 13% in the median and were mostly too high, most of all in the magnets Fe and FeSn, at 1.7 and 2.6 times the measured."}, "notes": ["BoltzTraP2 interpolated the bands from 5730 irreducible k-points. The sums over the Fermi surface are at 300 K, without spin–orbit coupling. The plasma frequency is Drude's, unscreened. All electrons are taken to have one mean free path λ, which isn't calculated. Correlations that make electrons heavier are left out."], "values": {"plasma_frequency_eV": 1.89, "rms_fermi_velocity_1e5_m_per_s": 2.63, "resistivity_times_mean_free_path_1e-16_ohm_m2": 38.9, "lowest_plasma_frequency_eV": 1.72, "highest_plasma_frequency_eV": 2.15, "resistivity_times_mean_free_path_along_best_axis_1e-16_ohm_m2": 32.0, "resistivity_times_mean_free_path_along_worst_axis_1e-16_ohm_m2": 45.8}, "structure": {"cell": {"a": 4.434, "b": 4.473, "c": 10.87}, "sites": [["Mg", "2a", 0, 0, 0], ["Mg", "2a", 0, 0, 0.2835], ["Mg", "2b", 0.5, 0, 0.4906], ["Zr", "2b", 0.5, 0, 0.776], ["Rh", "2a", 0, 0, 0.64], ["Rh", "2b", 0.5, 0, 0.1398]], "relaxed_in": "r²SCAN", "starting_structure": "a calculated one from the Open Quantum Materials Database"}, "ground_state": {"method": "r²SCAN", "program": "dft", "energy_above_hull_meV_per_atom": 100, "magnetic_order": "none"}, "notes_on_the_results": {"notes": ["The plasma frequency is 2.15 eV along c, 1.78 along a and 1.72 along b, with a root mean square of 1.89. On their own k-mesh, these sums have 0.35 states per eV and atom at the Fermi level.", "The resistivity times λ is 32.0 × 10⁻¹⁶ Ω m² along c, 41.4 along a and 45.8 along b, with a harmonic mean of 38.9."]}, "run_times": {"this_property": ["r²SCAN single point with band energies (6 atoms, 420 k-points, bands at 136 k-points): 20 s on 4 vCPUs (AMD EPYC).", "r²SCAN single point with band energies, 10 runs (6 atoms, 420 k-points): from 7 s (bands at 335 k-points) to 24 s (bands at 1,910 k-points) on 16 vCPUs, summing to 2.6 min.", "BoltzTraP2, band interpolation and Boltzmann transport, 4 runs (6 atoms, 5 bands): from 3 s (335 irreducible k-points) to 23 s (2,121 irreducible k-points) on 4 vCPUs (Intel Xeon), summing to 35 s.", "BoltzTraP2, band interpolation and Boltzmann transport (6 atoms, 5 bands, 5,730 irreducible k-points): 1.8 min on 32 vCPUs (AMD EPYC).", "Together these used 1.7 vCPU-hours."]}}